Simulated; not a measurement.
{"formula": "Zn2In2S5", "space_group": "R3m", "property": "band gap", "method": {"name": "HSE06, without phonons or spin–orbit coupling, but for the values that name the coupling", "program": "dft"}, "notes": ["Coordinates of k are in the reciprocal axes of the conventional cell."], "structure": {"cell": {"a": 3.864, "c": 45.492}, "sites": [["Zn", "3a", 0, 0, 0], ["Zn", "3a", 0, 0, 0.1691], ["In", "3a", 0, 0, 0.407], ["In", "3a", 0, 0, 0.585], ["S", "3a", 0, 0, 0.0961], ["S", "3a", 0, 0, 0.2233], ["S", "3a", 0, 0, 0.3522], ["S", "3a", 0, 0, 0.4887], ["S", "3a", 0, 0, 0.951]], "relaxed_in": "r²SCAN+rVV10", "starting_structure": "a calculated one from the Materials Project"}, "values": {"band_gap_eV": 0.86, "gap_type": "direct", "valence_top_at": "Γ", "conduction_bottom_at": "Γ", "least_direct_gap_eV": 0.86, "band_gap_with_spin_orbit_eV": 0.84}, "measured": ["Measured: band gap 2.65 eV (IIIa, 77 K, direct, E perpendicular to c, reflection).", "Measured: band gap 2.5 eV (IIIa, 300 K, direct, E perpendicular to c, reflection).", "Measured: band gap 2.62 eV (IIIa, 300 K, direct, E perpendicular to c, reflection)."], "ground_state": {"method": "r²SCAN+rVV10", "program": "dft", "energy_above_hull_meV_per_atom": 86, "band_gap_eV": 0.37, "magnetic_order": "none"}, "notes_on_the_results": {"notes": ["The valence bands are as high at the zone-boundary point k = (0, 0, 1.5), to within 0.01 eV.", "The gap with spin–orbit coupling is HSE06's, less the 0.02 eV that the coupling takes from the gap in r²SCAN on this structure."], "on_the_method": {"known_error": "In our tests on 27 semiconductors to which it gave under 1 eV, HSE06 missed the measured gap by 0.2 eV on average."}}, "run_times": {"this_property": ["HSE06 single point with band energies (9 atoms, 100 k-points, bands at 1 k-point): 82 s on 16 vCPUs (Intel Xeon).", "r²SCAN single point, 2 runs (9 atoms): 4 s (64 k-points) and 6 s (200 k-points) on 4 vCPUs.", "r²SCAN single point with band energies, 2 runs (9 atoms, 128 k-points): 16 s (bands at 13 k-points) and 42 s (bands at 88 k-points) on 4 vCPUs (Intel Xeon Platinum 8488C).", "r²SCAN+SOC single point with band energies (9 atoms, 100 k-points, with a search for the band edges): 42 s on 16 vCPUs (AMD EPYC).", "Together these used 38 vCPU-minutes.", "Of these, the runs added for a study of the band edges with spin–orbit coupling used 16 vCPU-minutes."]}}